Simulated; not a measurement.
{"formula": "Ca2PdPtZn", "space_group": "Imm2", "property": "surface energy and work function", "of": {"face": "(0 1 1)", "terminations": ["Zn, with Pt at 1.21 Å beneath it as cut", "Pd, with Ca at 0.22 Å beneath it as cut"]}, "method": {"name": "r²SCAN on a slab", "program": "dft", "known_error": "In our r²SCAN tests, work functions were 0.2 eV too low on average and up to 0.7 (37 faces of 16 crystals), and five elements' mean surface energies within 21% of measurement; compounds' are untested."}, "notes": ["The surface stress is rough: in our test on one face of a metal, it went from 0.8 to 1.9 N/m with the mesh and the thickness.", "The cut breaks 18.2 Ca–Zn (3.36 to 3.37 Å), 9.1 Ca–Ca (3.67 Å), 9.1 Pd–Zn (2.59 Å), 4.5 Ca–Pd (3.01 Å), 4.5 Ca–Pt (3.02 Å) and 4.5 Pd–Pt (2.94 Å) bonds per nm², for the two new faces together.", "The slab's two sides differ, so its energy and stress are their means, and any pair of numbers is in the order of the terminations.", "The slab is bare and stoichiometric. A learned potential (PET-OMat) chose its cut and starting positions, from which r²SCAN relaxed it, with its middle held. A reconstruction may have been missed, and no other thickness was tried.", "The values leave out spin–orbit coupling."], "structure": {"cell": {"a": 4.23, "b": 8.703, "c": 5.708}, "sites": [["Ca", "4d", 0, 0.3021, 0], ["Pd", "2a", 0, 0, 0.2549], ["Pt", "2a", 0, 0, 0.7405], ["Zn", "2b", 0, 0.5, 0.4944]], "relaxed_in": "r²SCAN", "starting_structure": "a calculated one from the Open Quantum Materials Database", "slab": {"atoms": 15, "thickness_A": 14.3, "surface_cell": {"a": 4.23, "b": 5.62, "gamma": 67.9}}}, "values": {"mean_surface_energy_J_per_m2": 1.03, "work_function_eV": [3.75, 3.2], "mean_tensile_surface_stress_averaged_over_directions_N_per_m": 0.6, "outer_atoms_move_out_from_slab_middle_A": [{"Zn": -0.19}, {"Pd": -0.22}]}, "ground_state": {"method": "r²SCAN", "program": "dft", "energy_above_hull_meV_per_atom": 0, "magnetic_order": "none"}, "notes_on_the_results": {"notes": ["Another cut of this face gives 1.02 J/m², as the mean of its two sides."]}, "run_times": {"this_property": ["The learned potential PET-OMat, first guess at the structure, which DFT may not use (5 atoms): 9 s on 4 vCPUs (AMD EPYC).", "The learned potential PET-OMat, screening and relaxations of candidate slabs, 3 runs (at most 112 atoms): from 32 s (1 face) to 93 s (12 faces) on 16 vCPUs, summing to 2.7 min.", "r²SCAN relaxation in a fixed cell, 5 runs (cell with vacuum, 4 steps): from 14 s (15 atoms, 81 k-points) to 2.0 min (40 atoms, 28 k-points) on 16 vCPUs, summing to 4.3 min.", "r²SCAN single point, 7 runs: from 43 s (15 atoms, 169 k-points, cell with vacuum) to 2.4 min (40 atoms, 60 k-points, cell with vacuum) on 16 vCPUs (Intel Xeon), summing to 9.2 min.", "r²SCAN single point, 2 runs (5 atoms): 2.1 min (1,950 k-points) and 2.2 min (1,800 k-points) on 4 vCPUs (Intel Xeon).", "Together these used 4.6 vCPU-hours.", "These runs were for 5 cuts of its faces together."]}}